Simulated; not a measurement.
{"formula": "LaCuO2", "space_group": "R-3m", "property": "the electronic and static permittivities, Born charges and optical vibrations at Γ", "method": {"name": "the dielectric response, starting from the crystal as relaxed in revPBE", "program": "our DFT code", "run_in": "revPBE", "as_run": ["Our DFT code calculated the response to a field and the vibrations at Γ by perturbation theory in revPBE, for the relaxed crystal."], "by_quantity": ["birefringence: revPBE, of the electrons alone, at long wavelengths; in size", "refractive index: revPBE, of the electrons alone, at long wavelengths"], "in_general": "Perturbation theory gives the electronic permittivity and, except in most magnets, the Born charges. Where it can't take the ground state's functional, another stands in. Harmonic vibrations give the ions' part. Against measurements, r²SCAN's electronic permittivity was typically 5% off (HSE06's 2%), at worst 31% high or 66% low, and the top frequency 3%. Across 120 crystals, r²SCAN's static permittivity was typically 4% off below 20, and 21% above. Our DFT code gives the electrons' response and force constants. A repeat uses VASP. Our own scripts take slopes where runs give only forces or Berry phases, impose symmetry and sum rules, find the modes, and apply Gonze and Lee's formulas."}, "notes": ["Our DFT code calculated the response to a field and the vibrations at Γ by perturbation theory in revPBE, for the relaxed crystal."], "values": {"electronic_permittivity": 4.73, "static_permittivity": 14.2, "refractive_index": 2.174, "birefringence": 0.097, "lowest_optical_vibration_at_Γ_in_cm⁻¹": 106, "highest_vibration_at_Γ_without_the_longitudinal_shift_in_cm⁻¹": 605, "highest_vibration_at_Γ_with_the_longitudinal_shift_in_cm⁻¹": 648}, "structure": {"cell": {"a": 3.889, "c": 17.176}, "sites": [["La", "3a", 0, 0, 0], ["Cu", "3b", 0, 0, 0.5], ["O", "6c", 0, 0, 0.3935]], "relaxed_in": "revPBE", "starting_structure": "a measured one from the Crystallography Open Database"}, "notes_on_the_results": {"notes": ["Electronic permittivity ε∞, with the ions held: 4.86 in the plane of a and b and 4.45 along c, with a mean of 4.73. Well below the gap and above the vibrations, the mean gives a refractive index of 2.174, and the birefringence is 0.097, with the lower index for a field along c.", "Born charges in e, as means over directions: La +4.16 (principal values +3.30, +4.60 and +4.60), Cu +0.25 (principal values −0.32, −0.32 and +1.39), O −2.21.", "Static permittivity, with the ions free and the cell held: 16.9 in the plane of a and b and 8.80 along c, with a mean of 14.2. Of the 9.44 that the ions add to the mean, 4.16 comes from the vibration at 257 cm⁻¹ (kinetic energy 86% O), 3.83 from that at 106 cm⁻¹ (66% Cu and 34% La) and 1.02 from that at 186 cm⁻¹ (43% Cu, 41% La and 17% O). The polar vibrations' mean frequency, weighted by what each adds and taken over inverse squares, is 148 cm⁻¹.", "Optical vibrations at Γ, without the longitudinal shift, in cm⁻¹: 106* (×2), 186*, 257* (×2), 278 (×2), 566*, 605. Those marked * are infrared-active. The lowest one's kinetic energy is 66% Cu and 34% La, and the highest one's 100% O. With the field that a long polar wave brings, the highest frequency in any direction is 648 cm⁻¹, and that vibration's kinetic energy is 78% O and 21% Cu."]}, "run_times": {"this_calculation": ["Our DFT code, revPBE DFPT Γ-point phonons, permittivity and Born charges with their ground state (4 atoms, 196 k-points, 196-point k-mesh for the density and further k-points of its own for the field's response): 12 s on 4 vCPUs (AMD EPYC)."]}}